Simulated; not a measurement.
{"formula": "Ba2Sr6IrPt", "space_group": "Fm-3m", "property": "Mössbauer parameters", "of": {"nucleus": "193Ir"}, "method": {"name": "r²SCAN", "program": "dft", "known_error": "In our tests its isomer shifts missed 7 measured ones by 0.12 mm/s on average, of a range of 2.5, but none was in an alloy."}, "notes": ["The parameters are for atoms at rest. They are calculated with harder PAW data than usual. Velocities are for the γ ray of 73 keV.", "The isomer shift is against Ir metal, from the density at the nucleus by a straight line that is fitted to the measured shifts of 7 sites. So few sites make the known error itself unsure, and five of them are complex ions, which we calculated in salts of our own choice.", "The values leave out spin–orbit coupling."], "structure": {"cell": {"a": 12.111}, "sites": [["Ba", "8c", 0.25, 0.25, 0.25], ["Sr", "24e", 0.2471, 0, 0], ["Ir", "4a", 0, 0, 0], ["Pt", "4b", 0.5, 0.5, 0.5]], "relaxed_in": "r²SCAN", "starting_structure": "a calculated one from the Alexandria database"}, "values": {"sites": {"Ir": {"isomer_shift_mm_per_s": 2.47, "quadrupole_splitting_mm_per_s": 0}}}, "ground_state": {"method": "r²SCAN", "program": "dft", "energy_above_hull_meV_per_atom": 71, "magnetic_order": "none"}, "notes_on_the_results": {"notes": ["By Löwdin's projections, Ir's d orbitals hold 8.36 electrons. These counts move charge from anions to cations, so they compare only between sites with like neighbours, and to about 0.03 electron."]}, "run_times": {"this_property": ["r²SCAN single point with electric field gradients (10 atoms, 1,024 k-points, 800 eV cutoff): 21 s on 16 vCPUs (AMD EPYC).", "r²SCAN single point with electric field gradients (10 atoms, 432 k-points, 800 eV cutoff): 48 s on 4 vCPUs (AMD EPYC).", "r²SCAN single point (10 atoms, 6×6×6 k-mesh): 12 s on 4 vCPUs (AMD EPYC).", "Together these used 9.6 vCPU-minutes."]}}